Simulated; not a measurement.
{"formula": "Cs2PuI5Cl", "space_group": "I4mm", "property": "relaxed structure and formation energy", "method": {"name": "r²SCAN+rVV10", "program": "dft", "known_error": "On compounds of Pa to Cm in our tests, with or without rVV10, it missed over 50 measured formation enthalpies by 0.07 to 0.08 eV per atom and 147 volumes by 2.2% on average."}, "notes": ["A learned potential took the relaxation's first steps, and DFT finished it. No distortion of lower symmetry was looked for, except any that an order of spins or orbitals brings, so the crystal may be unstable against one.", "The values with spin–orbit coupling rest on a further run, with no atom moved and the spins started along c. All the others leave it out. With Pa to Cm we haven't tested the coupling's effect on the formation energy against measurement, and it can differ much between functionals and between programs.", "The hull is built from a list of measured and predicted phases of these elements, in the same method. Most of those were relaxed by a learned potential and then loosely by DFT, which in a few left the potential's cell as it was.", "In our tests the cohesive energies of Th to Cm missed by up to 1 eV per atom.", "The density takes Pu's mass number as 244.", "A label such as I1 counts that element's sites, in the structure's order.", "The formation energy is relative to bcc Cs, distorted δ-Pu (not its usual form, antiferromagnetic in r²SCAN+rVV10, unlike the real metal), solid I₂ and Cl₂ molecules.", "Our list of phases has no other structure of this formula, so none was compared.", "A partly filled 5f shell has several states in r²SCAN, and a calculation can end in one that is up to 0.1 eV per atom above the lowest, with another gap and another ranking of the magnetic orders.", "The moments on plutonium are the spins alone, without the orbital moment, which opposes the spin and is usually as large or larger. The real moments on plutonium, and their order, may be quite different, or they may vanish.", "Plutonium has no stable isotope, so this crystal is radioactive.", "r²SCAN+rVV10 can choose the wrong magnetic order, or give one to a crystal that really has none."], "caution": "Some of these results are doubtful; see the notes after them.", "values": {"formation_energy_eV_per_atom": -1.607, "energy_above_hull_meV_per_atom": 20, "cohesive_energy_eV_per_atom": 3.14, "band_gap_eV": 0.58, "gap_is_direct": false, "least_direct_gap_eV": 0.62, "density_g_per_cm3": 5.0, "volume_Å3_per_atom": 43.56, "magnetic_order": "ferromagnetic", "kind_of_order_is_decided_in_this_method": false, "net_moment_μB_per_formula_unit": 4.0, "formation_energy_with_spin_orbit_eV_per_atom": -1.61, "band_gap_with_spin_orbit_eV": 0.55, "dimensions_of_bonding": 3, "is_polar": true, "nearest_neighbours_Å": {"Pu–Cl": 2.57, "Pu–I": 2.98, "Cs–I": 4.07}, "neighbours": {"Cs": "10 I (4 at 4.07, 4 at 4.09 and 2 at 4.16 Å) and 2 Cl at 4.17 Å [CsI₁₀Cl₂ cuboctahedron]", "Pu": "1 Cl at 2.57 Å and 5 I (1 at 2.98 and 4 at 3.00 Å) [PuClI₅ octahedron]", "I1": "1 Pu at 2.98 Å and 4 Cs at 4.16 Å", "I2": "1 Pu at 3.00 Å and 4 Cs (2 at 4.07 and 2 at 4.09 Å)", "Cl": "1 Pu at 2.57 Å and 4 Cs at 4.17 Å"}, "lowest_mixture_of_other_formulas": [{"formula": "Cs2PuI5", "space_group": "Pnma", "share_of_atoms": 0.593, "formation_energy_eV_per_atom": -1.646, "structure_is_from": "Alexandria"}, {"formula": "CsI3", "space_group": "Pnma", "share_of_atoms": 0.222, "formation_energy_eV_per_atom": -0.954, "structure_is_from": "the Materials Project"}, {"formula": "PuCl3", "space_group": "P6_3/m", "share_of_atoms": 0.148, "formation_energy_eV_per_atom": -2.514, "structure_is_from": "the Materials Project"}, {"formula": "CsI", "space_group": "Pm-3m", "share_of_atoms": 0.037, "formation_energy_eV_per_atom": -1.802, "structure_is_from": "the Materials Project"}], "energy_above_that_mixture_meV_per_atom": 20}, "structure": {"cell": {"a": 8.327, "c": 11.307}, "sites": [["Cs", "4b", 0, 0.5, 0], ["Pu", "2a", 0, 0, 0.242], ["I", "2a", 0, 0, 0.5057], ["I", "8c", 0.2543, 0.2543, 0.2514], ["Cl", "2a", 0, 0, 0.0149]], "relaxed_in": "r²SCAN+rVV10", "before_relaxation": {"source": "a calculated one from the Alexandria database", "space_group": "I4mm", "cell": {"a": 8.589, "c": 11.755}, "sites": [["Cs", "4b", 0, 0.5, 0], ["Pu", "2a", 0, 0, 0.245], ["I", "2a", 0, 0, 0.5004], ["I", "8c", 0.2481, 0.2481, 0.2504], ["Cl", "2a", 0, 0, 0.0268]]}}, "notes_on_the_results": {"notes": ["The magnetic order is undecided, since an order that lay near or below parallel spins in rougher runs has no final run on this structure.", "A distortion to a lower symmetry shifts atoms by up to 0.03 Å, which is averaged out in the structure that is given.", "The band gap is indirect, from a point near k = (0.19, 0.19, 0) to the zone-boundary point k = (0.5, 0.5, 0). Both edges of the gap belong to the majority spin. The least direct gap within one spin lies at the zone-boundary point k = (0.5, 0.5, 0). r²SCAN puts the filled 5f levels of plutonium too high and the empty ones too low, so the real gap may be much wider than r²SCAN's, as it was by 1.5 to 2 eV in our tests of three dioxides. Here k is in the reciprocal axes of the conventional cell.", "Spin–orbit coupling changes the gap by at most a third, and on average narrows the direct gaps by under a third of the least one, so the bands are taken not to be inverted by it.", "A run with spin–orbit coupling can settle in several states, so it was started both afresh and from the saved density of a run without the coupling. The start from the density gives the values with the coupling, since it ended 54 meV per Pu atom below the fresh start, which had no gap, or one under 0.05 eV. These starts can't rule out a still lower state. Each run that read the density was on the DFT code, and its time includes a repeat of the run that saved it."]}, "run_times": {"relaxation_and_ground_state": ["The learned potential PET-OMat, first guess at the structure, which DFT may not use (9 atoms): 10 s on 4 vCPUs (AMD EPYC).", "r²SCAN+rVV10 single point, 5 runs (9 atoms, spin-polarised): from 35 s (4×4×4 k-mesh, light settings) to 1.8 min (128 k-points) on 4 vCPUs, summing to 6.0 min.", "r²SCAN+rVV10 single point, 4 runs (spin-polarised): from 22 s (18 atoms, 3×3×3 k-mesh, light settings) to 1.9 min (9 atoms, 5×5×5 k-mesh) on 16 vCPUs (AMD EPYC), summing to 4.5 min.", "r²SCAN+rVV10 relaxation, 5 runs (spin-polarised): from 65 s (9 atoms, 128 k-points, 2 steps) to 11 min (18 atoms, 64 k-points, 9 steps) on 16 vCPUs (AMD EPYC), summing to 24 min.", "r²SCAN+rVV10 single point with band energies, 3 runs (9 atoms, 5×5×5 k-mesh, spin-polarised): from 2.2 min (bands at 89 k-points) to 3.4 min (bands at 15 k-points) on 16 vCPUs, summing to 7.8 min.", "r²SCAN+rVV10 single point with band energies (9 atoms, 3×3×3 k-mesh, bands at 13 k-points, spin-polarised): 3.2 min on 4 vCPUs (AMD EPYC).", "r²SCAN+rVV10+SOC single point with band energies (9 atoms, 3×3×3 k-mesh, bands at 13 k-points): 2.5 min on 16 vCPUs (AMD EPYC).", "r²SCAN+rVV10+SOC single point with band energies, 2 runs (9 atoms, 3×3×3 k-mesh): 18 min (bands at 13 k-points) and 67 min (with a search for the band edges over many further k-points) on 4 vCPUs (Intel Xeon).", "Together these used 17 vCPU-hours."]}}